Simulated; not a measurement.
{"formula": "BaSrPdO3", "space_group": "C2/m", "property": "refractive index and optical absorption", "method": {"name": "r²SCAN by independent particles, moved to HSE06's gap, without excitons, local fields, phonons or spin–orbit coupling", "program": "dft", "known_error": "In our tests on 54 crystals with direct gaps over 1.2 eV, it missed the refractive index measured below the gap by 3% on average, while Abbe numbers were about a quarter too high, and absorption near the edge was often only half the measured."}, "notes": ["The onsets share the error of HSE06's gap. We have no test on such crystals, and in our tests on nine compounds of Pd, Pt or Ir without moments, none an oxide, fluoride or chloride, HSE06 missed the measured gap by 0.3 eV on average, either way.", "Coordinates of k are in the reciprocal axes of the conventional cell."], "caution": "Some of these results are doubtful; see the notes after them.", "values": {"refractive_index_at_long_wavelengths": 2.19, "electronic_permittivity": 4.78, "refractive_index_at_589_nm": 2.29, "refractive_index_at_589_nm_by_polarisation": {"along c": 2.11, "perpendicular to the bc plane": 2.37, "along b": 2.39}, "birefringence_at_long_wavelengths": 0.215, "birefringence_at_589_nm": 0.278, "abbe_number": null, "onset_of_direct_absorption_at_1_per_μm_eV": 3.35, "onset_above_band_gap_eV": 1.35, "onset_of_direct_absorption_at_10_per_μm_eV": 3.54, "direct_absorption_at_589_nm_per_μm": 0, "efficiency_of_an_ideal_solar_cell_0.5_μm_thick_by_direct_absorption_percent": 3.0}, "structure": {"cell": {"a": 13.551, "b": 4.036, "c": 7.42, "beta": 105.82}, "sites": [["Ba", "4i", 0.1448, 0, 0.0749], ["Sr", "4i", 0.1473, 0, 0.5712], ["Pd", "4i", 0.4994, 0, 0.7402], ["O", "4i", 0.0005, 0, 0.7221], ["O", "4i", 0.3412, 0, 0.6598], ["O", "4i", 0.3433, 0, 0.1838]], "relaxed_in": "r²SCAN", "starting_structure": "a calculated one from the Alexandria database"}, "ground_state": {"method": "r²SCAN", "program": "dft", "energy_above_hull_meV_per_atom": 3, "magnetic_order": "none"}, "notes_on_the_results": {"notes": ["Every transition is moved up by 1.34 eV, which makes the least direct gap 2.28 eV, as in HSE06. The band gap in HSE06 is 2.00 eV, and without phonons nothing is absorbed between the two.", "The transition across r²SCAN's least direct gap, at the zone-boundary point k = (1, 0, 0), is forbidden or nearly so: its Kane energy 2|p|²/m is under 0.01 eV. The first transition at that point whose mean Kane energy is 1 eV or more lies 1.81 eV higher.", "Direct absorption that is under 1 per μm, but can still matter in a thick piece, begins at the least direct gap of 2.28 eV.", "Some polarisation reaches 1 per μm at 2.87 eV, but from 2.93 to 3.17 eV none does, and only at 3.53 eV do they all. The first polarisation lies perpendicular to the bc plane and the last nearly perpendicular to the ab plane, 81° apart. In between, the strongest absorption falls back to 0.81 per μm, at 3.01 eV.", "Up to 9 eV, the mean ε₂, smoothed, has peaks of 3.9 at 4.3 eV and 6.0 at 6.8 eV.", "The mean index rises by 0.1009 from 656 to 486 nm, for an Abbe number of 12.8, which doesn't count, since the crystal absorbs at or near those wavelengths.", "Sunlight (AM1.5G) offers 14.5 mA/cm² above the band gap of 2.00 eV, of which a film 500 nm thick on a mirror, with no reflection at its front, absorbs 2.0 by direct transitions. With only the radiative loss of a perfect absorber with that gap, a film's efficiency would be 3.0%. That is as uncertain as the absorption near the edge.", "The shift exceeds the gap that it corrects, so the strength of the absorption near the edge is uncertain.", "A weaker band lies below the main absorption, and the onset at 1 per μm may be either's.", "The remaining notes are on the crystal's structure and ground state.", "In our tests on compounds of Rh, Ir, Pd, Pt or Au with oxygen or a halogen, so narrow a gap in r²SCAN was typically 45 to 65% narrower than HSE06's, which may itself be too wide."]}, "run_times": {"this_property": ["HSE06 single point with band energies (12 atoms, 80 k-points, bands at 4 k-points): 29 s on 16 vCPUs (AMD EPYC).", "r²SCAN single point with independent-particle optics, 2 runs (12 atoms, 200 k-points): 28 s (1 k-point for the optics, 47 empty bands) and 14 min (71 empty bands) on 4 vCPUs (AMD EPYC).", "Together these used 67 vCPU-minutes."]}}